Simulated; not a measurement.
{"formula": "Al2O3", "crystal": "Al2O3", "space_group": "R-3c", "property": "how much a point defect lowers the lattice thermal conductivity", "of": {"defect": "Fe on Al's site", "site": "12c (0, 0, 0.1482)", "charge": 1, "unpaired_electrons": 2, "guest's_distance_from_that_site_in_r²SCAN_Å": 0.07, "masses_amu": {"Fe": 55.8, "Al": 27.0}, "1e20_per_cm3_as_percent_of_the_atoms": 0.085}, "series": ["Defects on Al's site in Al2O3, at a charge of +1, as scatterers of heat", "Fe on Al's site in Al2O3, at each charge, as a scatterer of heat", "Fe on Al's site in different crystals, at a charge of +1, as a scatterer of heat"], "method": {"programs": "VASP 6.6.1 for the forces, phono3py 4.13 for three-phonon scattering and the Boltzmann equation, FourPhonon 1.3 for four-phonon scattering, and our own scripts for the sum over the three lowest branches, isotope scattering (by Tamura's formula), relaxations, force constants and T-matrix", "steps": ["The defect's spin and starting structure were taken from a separate search of ours in VASP, among several structures. By that search's energies in r²SCAN, set against HSE06's band edges, this is its stable charge for Fermi levels from 1.19 to 1.88 eV above the valence-band top, in a gap of 8.11 eV.", "It was relaxed in r²SCAN in supercells of 80 and 160 sites, and from r²SCAN's structure in HSE06 and in PBEsol in 80, each at that method's own lattice constants, in a uniform background charge, with its spin held. Its distances and stretching constants are given for the large supercell in r²SCAN, and for the small one in the other two. ", "In each of those, force constants were calculated for the guest and its first neighbours, and for any far-moved or spin-bearing atoms and their neighbours, by moves of ±0.02 Å, with symmetry used for equivalent atoms. In r²SCAN's small supercell that was done for the nearest 11 atoms, out to about the second neighbours, and every method takes the outer ones' part from there. HSE06 and PBEsol take the change from the small supercell to the large one from r²SCAN. Further out, to about 8 Å, the change in the force constants comes from the defect's strain and the pure crystal's third-order constants.", "Each phonon's rate of scattering is the T-matrix's, which holds to all orders for one defect in an endless crystal (after Mingo and others, 2010). It's averaged over the defect's orientations, multiplied by the concentration, and added to the phonon's other rates. A rate that is given for a frequency is a weighted mean over the phonons within about 12% of it, each scaled to it as the fourth power (or within about 20% and as the square, for the pure crystal's). So near a sharp resonance it can be far from the rate at that very frequency. Mass and bonds interfere, so their separate parts don't add up to the whole. A resonance here is a frequency at which one scattering channel's phase shift rises through an odd multiple of π/2, where that channel scatters as strongly as it can. It may be sharp or very broad, and is counted only if the shift goes on by at least 0.1π before it falls back. The shifts are found with the crystal's spectrum smoothed over about 0.2% of its highest frequency, so a resonance that needs a sharper feature of that spectrum, such as a flat band's edge, isn't counted. In 200 tests on coarser grids of frequencies and wavevectors, 96% gave the same result within 3%. In the others the lowest resonance moved by up to 60%, or was found on only one grid.", "The pure crystal was relaxed in each method, at 0 K and with no thermal expansion. HSE06's was relaxed in r²SCAN with the hybrid's change in the forces and stress added, as found in a supercell of 80 atoms.", "Its harmonic force constants come from moving each atom by ±0.02 Å, in r²SCAN in a supercell of 160 atoms. HSE06's and PBEsol's are those, plus the method's own difference from r²SCAN in 80 atoms. Each supercell has one k-point, away from Γ, and a cutoff of 420 eV. The dipoles' long-range part has VASP's Born charges in PBEsol, and the electronic permittivity in r²SCAN from our DFT code. It's multiplied by 1.01 in HSE06 and 0.92 in PBEsol, as fitted to their distant force constants.", "Its third- and fourth-order constants were fitted to the forces in small, randomly shaken supercells, in r²SCAN and in PBEsol. HSE06 has no fit of its own. It takes r²SCAN's, with the third order multiplied by 0.99, the ratio of the two methods' cubic forces in one shaken supercell.", "The conductivity is the lattice's alone, with three-phonon, four-phonon and natural isotope scattering, and is a mean over directions unless one is named. Relaxation times were summed over a mesh of 2,535 wavevectors, except in the three lowest branches, which our own script summed over 6,000 distinct ones that crowd towards Γ. There the three- and four-phonon rates are interpolated, with the three-phonon ones near Γ calculated on meshes two and four times as fine. For longer waves than were calculated, both are taken to fall as the square of the frequency. What the full solution of the Boltzmann equation adds to the relaxation times' result was taken from a mesh of 441 wavevectors, and the tunnelling between branches was added."], "known_error": "This method missed our pass mark against measurements at 300 K. For 11 impurities that give few free carriers, r²SCAN's added thermal resistivity is typically off by a factor of 1.6, either way, where the mark was 1.5. The worst three are off by 2.5 to 3, and the conductivity itself typically by 22%. Of 21 pairs of their samples that differ clearly, 15 are in the right order. A twelfth impurity gave no result. No oxide is in that check. It's much worse for dopants that give free carriers. For five in Si, 3C-SiC and GaN, the measured added resistivity is typically four times r²SCAN's, and can be far more, probably because the carriers' own scattering is left out. So these values aren't those of a crystal with that many free carriers. The change in the force constants is cut off beyond the nearest atoms, in every method alike. Against r²SCAN's own forces for a frozen sound wave, on ten dopants, that put the bonds' part of the scattering off by about 10% in the middle of the acoustic band, and by a typical factor of 1.5 (2.7 at worst) at the lowest frequencies tested, either way. Against published calculations of 12 defects, r²SCAN's added resistivity is within 40% for nine. For three shallow dopants it's about two to four times smaller than theirs, which we haven't explained."}, "results": {"r²SCAN": {"mean_conductivity_at_300_K_without_free_carriers_W_per_m_K": {"pure": 38.8, "1e17 per cm³": 38.8, "1e18 per cm³": 38.8, "1e19 per cm³": 38.4, "1e20 per cm³": 34.9, "1e21 per cm³": 23.1}, "defects_per_cm3_that_lower_it_by": {"a tenth": 9.9e+19, "half": "over 1e21"}, "with_1e20_defects_per_cm3": {"fall_at_300_K_percent": 10, "added_thermal_resistivity_at_300_K_m_K_per_kW": 2.9, "conductivity_at_300_K_with_part_of_the_scattering_W_per_m_K": {"the change of mass alone": 35.8, "the change of the bonds alone": 36.6}, "other_conductivities_W_per_m_K": {"across c, at 300 K": {"pure": 38.9, "with_defects": 35.0}, "along c, at 300 K": {"pure": 38.7, "with_defects": 34.8}, "at 200 K": {"pure": 76.0, "with_defects": 63.3}, "at 400 K": {"pure": 26.5, "with_defects": 24.7}, "at 600 K": {"pure": 16.7, "with_defects": 16.0}, "with boundaries that limit free paths to 20 nm, at 300 K": {"pure": 13.3, "with_defects": 12.2}, "with boundaries that limit free paths to 100 nm, at 300 K": {"pure": 22.5, "with_defects": 19.9}, "with boundaries that limit free paths to 1000 nm, at 300 K": {"pure": 32.2, "with_defects": 28.5}}, "below_which_half_of_the_heat_is_carried_by_relaxation_times_at_300_K": {"frequency_THz": {"pure": 5.1}, "free_path_nm": {"pure": 53}}, "mean_scattering_rates_of_phonons_at_300_K_per_ns": {"2 THz": {"by_the_defects": 0.22, "by_their_mass_alone": 0.09, "by_their_bonds_alone": 0.12, "in_the_pure_crystal": 33}, "3 THz": {"by_the_defects": 1.3, "by_their_mass_alone": 0.55, "by_their_bonds_alone": 0.66, "in_the_pure_crystal": 75}, "4 THz": {"by_the_defects": 4.9, "by_their_mass_alone": 2.4, "by_their_bonds_alone": 2.3, "in_the_pure_crystal": 130}, "6 THz": {"by_the_defects": 47, "by_their_mass_alone": 39, "by_their_bonds_alone": 15, "in_the_pure_crystal": 260}, "8 THz": {"by_the_defects": 76, "by_their_mass_alone": 73, "by_their_bonds_alone": 38, "in_the_pure_crystal": 360}, "12 THz": {"by_the_defects": 81, "by_their_mass_alone": 34, "by_their_bonds_alone": 72, "in_the_pure_crystal": 350}}}, "lowest_resonance": {"frequency_THz": 9.1}, "the_guest's_neighbours": [{"to": "1 O", "distance_Å": 1.85, "stretching_constant_eV_per_Å2": 8.7}, {"to": "1 O", "distance_Å": 1.87, "stretching_constant_eV_per_Å2": 6.8}, {"to": "1 O", "distance_Å": 1.88, "stretching_constant_eV_per_Å2": 8.9}, {"to": "2 O", "distance_Å": 1.92, "stretching_constant_eV_per_Å2": 6.9}, {"to": "1 O", "distance_Å": 1.93, "stretching_constant_eV_per_Å2": 6.5}], "Al's_neighbours_in_the_pure_crystal": [{"to": "3 O", "distance_Å": 1.85, "stretching_constant_eV_per_Å2": 6.7}, {"to": "3 O", "distance_Å": 1.97, "stretching_constant_eV_per_Å2": 1.5}], "principal_stiffnesses_against_moving_that_atom_alone_eV_per_Å2": {"Fe": [31.1, 32.3, 35.3], "Al in the pure crystal": [20.3, 23.0, 23.0]}}, "HSE06": {"mean_conductivity_at_300_K_without_free_carriers_W_per_m_K": {"pure": 36.7, "1e17 per cm³": 36.7, "1e18 per cm³": 36.6, "1e19 per cm³": 36.2, "1e20 per cm³": 32.4, "1e21 per cm³": 20.5}, "defects_per_cm3_that_lower_it_by": {"a tenth": 8.4e+19, "half": "over 1e21"}, "with_1e20_defects_per_cm3": {"fall_at_300_K_percent": 12, "added_thermal_resistivity_at_300_K_m_K_per_kW": 3.6, "conductivity_at_300_K_with_part_of_the_scattering_W_per_m_K": {"the change of mass alone": 34.0, "the change of the bonds alone": 33.8}, "other_conductivities_W_per_m_K": {"across c, at 300 K": {"pure": 36.7, "with_defects": 32.4}, "along c, at 300 K": {"pure": 36.6, "with_defects": 32.4}, "at 200 K": {"pure": 71.3, "with_defects": 57.5}, "at 400 K": {"pure": 25.2, "with_defects": 23.2}, "at 600 K": {"pure": 15.9, "with_defects": 15.2}, "with boundaries that limit free paths to 20 nm, at 300 K": {"pure": 12.9, "with_defects": 11.7}, "with boundaries that limit free paths to 100 nm, at 300 K": {"pure": 21.5, "with_defects": 18.8}, "with boundaries that limit free paths to 1000 nm, at 300 K": {"pure": 30.5, "with_defects": 26.5}}, "below_which_half_of_the_heat_is_carried_by_relaxation_times_at_300_K": {"frequency_THz": {"pure": 5.1}, "free_path_nm": {"pure": 51}}, "mean_scattering_rates_of_phonons_at_300_K_per_ns": {"2 THz": {"by_the_defects": 0.36, "by_their_mass_alone": 0.093, "by_their_bonds_alone": 0.26, "in_the_pure_crystal": 35}, "3 THz": {"by_the_defects": 2.2, "by_their_mass_alone": 0.58, "by_their_bonds_alone": 1.5, "in_the_pure_crystal": 80}, "4 THz": {"by_the_defects": 9.6, "by_their_mass_alone": 2.5, "by_their_bonds_alone": 5.7, "in_the_pure_crystal": 140}, "6 THz": {"by_the_defects": 83, "by_their_mass_alone": 43, "by_their_bonds_alone": 43, "in_the_pure_crystal": 280}, "8 THz": {"by_the_defects": 78, "by_their_mass_alone": 71, "by_their_bonds_alone": 54, "in_the_pure_crystal": 380}, "12 THz": {"by_the_defects": 77, "by_their_mass_alone": 32, "by_their_bonds_alone": 72, "in_the_pure_crystal": 380}}}, "lowest_resonance": {"frequency_THz": 8.6}, "the_guest's_neighbours": [{"to": "1 O", "distance_Å": 1.85, "stretching_constant_eV_per_Å2": 8.2}, {"to": "1 O", "distance_Å": 1.86, "stretching_constant_eV_per_Å2": 6.0}, {"to": "1 O", "distance_Å": 1.88, "stretching_constant_eV_per_Å2": 8.6}, {"to": "2 O", "distance_Å": 1.91, "stretching_constant_eV_per_Å2": 7.4}, {"to": "1 O", "distance_Å": 1.91, "stretching_constant_eV_per_Å2": 6.8}], "Al's_neighbours_in_the_pure_crystal": [{"to": "3 O", "distance_Å": 1.85, "stretching_constant_eV_per_Å2": 6.4}, {"to": "3 O", "distance_Å": 1.97, "stretching_constant_eV_per_Å2": 1.4}], "principal_stiffnesses_against_moving_that_atom_alone_eV_per_Å2": {"Fe": [31.4, 33.8, 36.8], "Al in the pure crystal": [19.9, 22.7, 22.7]}}, "PBEsol": {"no_result": "Relaxed in PBEsol, in the small supercell, its highest filled level lies only 0.08 eV below the lowest empty one of that spin. Its vibrations would then mix those levels, which force constants don't describe."}}, "agreement": "At 300 K, 1e20 of these defects per cm³ lower the mean conductivity by 10% in r²SCAN and 12% in HSE06. So the methods roughly agree on the added resistivity, whose largest value is 1.23 times the smallest. Beside that of the Al that it replaces, the guest's mean stiffness is 49% higher in r²SCAN and 56% higher in HSE06. In r²SCAN and HSE06 the changes of mass and of the bonds scatter about equally. The lowest resonance is at 9.1 THz in r²SCAN and 8.6 THz in HSE06.", "structure": {"host": {"cell_in_Å": {"r²SCAN": {"a": 4.754, "c": 12.98}, "HSE06": {"a": 4.751, "c": 12.973}, "PBEsol": {"a": 4.773, "c": 13.008}}, "sites_in_r²SCAN": [["Al", "12c", 0.0, 0.0, 0.1482], ["O", "18e", 0.3063, 0.0, 0.25]], "starting_structure": "a measured one from the Crystallography Open Database"}, "the_guest's_place_in_r²SCAN_as_fractions_of_the_cell": [0.001, 0.001, 0.154], "nearby_atoms_in_r²SCAN_in_Å_from_the_guest_with_x_along_a_and_y_in_the_plane_of_a_and_b": [["Fe", 0.0, 0.0, 0.0], ["O", 0.9, 1.36, -0.89], ["O", 0.73, -1.46, -0.9], ["O", -1.65, 0.09, -0.89], ["O", -0.74, 1.24, 1.26], ["O", -0.72, -1.27, 1.26], ["O", 1.46, 0.01, 1.27], ["Al", 0.0, -0.01, 2.64], ["Al", -2.41, 1.38, 0.4], ["Al", 0.0, -2.78, 0.4], ["Al", 2.4, 1.38, 0.41]]}, "notes": {"on all the methods": ["These values are for this defect alone, spread at random, with no clusters or precipitates. The higher concentrations may be far more than the crystal can dissolve.", "A charged defect comes with free carriers or with other defects that balance its charge, and their own scattering is left out, as is any heat that carriers conduct. For a shallow dopant, the free carriers can scatter more than the dopant does.", "The charge's pull on the ions is included only within the supercell. In 16 tests in r²SCAN, carrying it on to 11 Å by Coulomb's law typically raised the added resistivity by about 10% (from −4 to +21%), so it's probably a little low here, unless other charges screen that pull. The rates at the lowest frequencies typically rose by half, and at most nearly threefold, while some others fell. In 56 more tests it moved the lowest resonance by over 10% in about a tenth, and at most by a factor of two.", "Scattering by the defect's spin, or by its hopping between equivalent distortions, is left out.", "Spin–orbit coupling is left out.", "In r²SCAN, the added resistivity at 1e20 per cm³ changes by 0.3% without the finest mesh of wavevectors, by relaxation times, and by 19% if the second neighbours' own force constants come from the strain alone. So the change in the bonds reaches far, and some of it probably lies beyond the atoms that were moved.", "One of the pure crystal's shear moduli can be found from its long waves in two ways, which elasticity requires to agree. As speeds of sound, they differ by 7% in r²SCAN, probably from errors in the supercell's most distant force constants. ", "The pure crystal's own force constants and scattering rates were calculated once beforehand, in 304 core-hours, which the runs below leave out.", "VASP prints its BRMIX warning once in a charged cell's first, rough run, since that starts from neutral atoms' density. That one is harmless."]}, "run_times": ["r²SCAN relaxation in VASP (80 atoms): 715 s on 16 vCPUs (Intel Xeon).", "r²SCAN force constants in VASP, 3 runs (80 atoms): 2,915 to 4,324 s each on 16 vCPUs (AMD EPYC).", "the change in the force constants, and the supercell's stability, 3 runs: 1 to 2 s each on 4 vCPUs (AMD EPYC, Intel Xeon).", "r²SCAN relaxation in VASP (160 atoms): 1,256 s on 32 vCPUs (Intel Xeon).", "r²SCAN force constants in VASP, 7 runs (160 atoms): 1,654 to 3,308 s each on 32 vCPUs (AMD EPYC, Intel Xeon).", "the T-matrix, and the Boltzmann equation in phono3py, 2 runs: 179 to 256 s each on 16 vCPUs (AMD EPYC).", "the scattering's phase shifts, for any resonances, 2 runs: 73 to 79 s each on 16 vCPUs (AMD EPYC).", "HSE06 relaxation in VASP (80 atoms): 1,548 s on 16 vCPUs (Intel Xeon).", "HSE06 single point, with the orbitals' phases, in VASP (80 atoms): 3,654 s on 16 vCPUs (AMD EPYC).", "HSE06 force constants in VASP, 7 runs (80 atoms): 9,885 to 22,233 s each on 16 vCPUs (AMD EPYC, Intel Xeon).", "PBEsol relaxation in VASP (80 atoms): 425 s on 16 vCPUs (Intel Xeon)."]}